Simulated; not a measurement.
{"material": "amorphous Pr₀.₇Al₀.₃O₁.₅ on 4H-SiC", "family": "amorphous insulators on GaN and silicon carbide", "design": {"channel": "4H-SiC", "host": "Pr", "guest": "Al", "share": 0.3, "nitrogen": 0}, "what": "one periodic stack of amorphous Pr₀.₇Al₀.₃O₁.₅ and 4H-SiC(0001), with two interfaces", "formula": "Al12Pr28C120H24O72Si120", "method": "Quenched from the melt with the learned potential PET-MAD, and partly relaxed in r²SCAN (our DFT code) with the channel's inner planes held. The barriers use this stack's line-up, HSE06 edges for the channel, and dielectric-dependent PBE0 edges for the vibrating glass. The channel is two mirrored halves, whose backs are capped with hydrogen and face each other across a gap.", "check_against_measurements": {"summary": "Barriers for holes were compared with 18 photoemission values from three groups, mostly of simple oxides on GaN. A change of insulator within one group's values was 0.63 eV off, against 1.03 eV for predicting no change, but among the metal oxides alone it was hardly better than predicting no change. Barriers for electrons failed the same check (1.6 eV off, no better than no change), and oxynitrides, the interface's own dipole and the other properties are unchecked.", "properties": {"barrier for holes": {"bar": "missed, with an error in a change of 0.63 eV, where 0.5 was allowed and predicting no change gives 1.03", "least_change_taken_as_resolved": "0.65 eV"}}, "failed": {"barrier for electrons": "an error in a change of 1.63 eV, against a bar of 0.50 and 1.60 for predicting no change"}}, "known_limit": "Against 12 measured cases on GaN and SiC, ten of this method's conduction edges were within about 0.8 eV, as often high as low. MgO's was about 3 eV too low, and that of an oxide of Al and Ti 1.5 eV too high. So a change in the barrier for electrons between insulators was no better than predicting none. Where our DFT code holds a lanthanide's 4f shell in the core, it uses pslibrary's PAW files with an added f projector. That projector was set by agreement with VASP, so a repeat in VASP isn't wholly independent.", "caveats": ["The learned potential treated Pr as La. DFT has Pr with its 4f shell in the core, so the edges leave out any 4f levels.", "By our own rule, a cell is partly crystallised if its cations' strongest Bragg peak is over half a perfect crystal's. Glassy ones have 0.15 to 0.4 of it, and some lie between.", "The hybrid's gaps of these glasses can miss those of real films by about 2 eV either way. Silica's is 9.9 eV against a measured 8.9 (Afanas'ev and Stesmans, 2000), and MgO's barriers on GaN are 2.3 eV for holes and 0.1 for electrons, against a measured 1.2 and 2.8 (Supardan and colleagues, 2019)."], "quench_ps": 13.8, "partly_crystallised": false, "strongest_bragg_peak_of_the_cations": 0.3, "barriers_ev": {"electrons": 0.476, "holes": 1.732}, "r2scan_gap_at_one_k_point_ev": 1.642, "largest_force_left_ev_angstrom": 0.582, "structure_from_learned_potential": {"lattice_angstrom": [[9.228, 5.328, 0.0], [-9.228, 5.328, 0.0], [0.0, 0.0, 47.546]], "sites_fractional": [["Si", 0.0028, 0.5, 0.5767], ["Si", 0.1639, 0.8313, 0.5755], ["Si", 0.0011, 0.0026, 0.5766], ["Si", 0.1644, 0.3314, 0.5764], ["Si", 0.3342, 0.6677, 0.5764], ["Si", 0.3318, 0.1652, 0.5777], ["Si", 0.5014, 0.5028, 0.5766], ["Si", 0.6698, 0.8325, 0.5755], ["Si", 0.501, 0.004, 0.5765], ["Si", 0.6641, 0.3344, 0.5774], ["Si", 0.8324, 0.6712, 0.5762], ["Si", 0.8267, 0.1654, 0.5766], ["C", 0.1671, 0.6655, 0.5629], ["C", 0.3327, 0.9997, 0.5636], ["C", 0.1673, 0.1668, 0.5635], ["C", 0.3323, 0.5002, 0.5636], ["C", 0.5015, 0.8351, 0.5642], ["C", 0.4983, 0.3332, 0.564], ["C", 0.6663, 0.6665, 0.5622], ["C", 0.8338, 0.0023, 0.5633], ["C", 0.6648, 0.1693, 0.5628], ["C", 0.8343, 0.502, 0.565], ["C", 0.9992, 0.8353, 0.5628], ["C", 0.9969, 0.3314, 0.5637], ["Si", 0.1667, 0.6661, 0.5233], ["Si", 0.3334, 0.0004, 0.5237], ["Si", 0.1669, 0.1665, 0.5236], ["Si", 0.3331, 0.5, 0.5236], ["Si", 0.5001, 0.8336, 0.5237], ["Si", 0.4995, 0.3329, 0.5239], ["Si", 0.6666, 0.6665, 0.523], ["Si", 0.8337, 0.0006, 0.5235], ["Si", 0.6662, 0.1673, 0.5233], ["Si", 0.8334, 0.5002, 0.524], ["Si", 0.9997, 0.8339, 0.5233], ["Si", 0.9993, 0.3329, 0.5236], ["C", 0.1667, 0.5, 0.5103], ["C", 0.3333, 0.8333, 0.5103], ["C", 0.1667, 1.0, 0.5103], ["C", 0.3333, 0.3333, 0.5103], ["C", 0.5, 0.6667, 0.5103], ["C", 0.5, 0.1667, 0.5103], ["C", 0.6667, 0.5, 0.5103], ["C", 0.8333, 0.8333, 0.5103], ["C", 0.6667, 1.0, 0.5103], ["C", 0.8333, 0.3333, 0.5103], ["C", 0.0, 0.6667, 0.5103], ["C", 0.0, 0.1667, 0.5103], ["Si", 0.1667, 0.5, 0.4705], ["Si", 0.3333, 0.8333, 0.4705], ["Si", 0.1667, 1.0, 0.4705], ["Si", 0.3333, 0.3333, 0.4705], ["Si", 0.5, 0.6667, 0.4705], ["Si", 0.5, 0.1667, 0.4705], ["Si", 0.6667, 0.5, 0.4705], ["Si", 0.8333, 0.8333, 0.4705], ["Si", 0.6667, 1.0, 0.4705], ["Si", 0.8333, 0.3333, 0.4705], ["Si", 0.0, 0.6667, 0.4705], ["Si", 0.0, 0.1667, 0.4705], ["C", 0.1667, 0.6667, 0.4572], ["C", 0.3333, 0.0, 0.4572], ["C", 0.1667, 0.1667, 0.4572], ["C", 0.3333, 0.5, 0.4572], ["C", 0.5, 0.8333, 0.4572], ["C", 0.5, 0.3333, 0.4572], ["C", 0.6667, 0.6667, 0.4572], ["C", 0.8333, 0.0, 0.4572], ["C", 0.6667, 0.1667, 0.4572], ["C", 0.8333, 0.5, 0.4572], ["C", 0.0, 0.8333, 0.4572], ["C", 0.0, 0.3333, 0.4572], ["Si", 0.1667, 0.6667, 0.4175], ["Si", 0.3333, 0.0, 0.4175], ["Si", 0.1667, 0.1667, 0.4175], ["Si", 0.3333, 0.5, 0.4175], ["Si", 0.5, 0.8333, 0.4175], ["Si", 0.5, 0.3333, 0.4175], ["Si", 0.6667, 0.6667, 0.4175], ["Si", 0.8333, 0.0, 0.4175], ["Si", 0.6667, 0.1667, 0.4175], ["Si", 0.8333, 0.5, 0.4175], ["Si", 0.0, 0.8333, 0.4175], ["Si", 0.0, 0.3333, 0.4175], ["C", 1.0, 0.5, 0.4044], ["C", 0.1667, 0.8333, 0.4044], ["C", 0.0, 0.0, 0.4044], ["C", 0.1667, 0.3333, 0.4044], ["C", 0.3333, 0.6667, 0.4044], ["C", 0.3333, 0.1667, 0.4044], ["C", 0.5, 0.5, 0.4044], ["C", 0.6667, 0.8333, 0.4044], ["C", 0.5, 1.0, 0.4044], ["C", 0.6667, 0.3333, 0.4044], ["C", 0.8333, 0.6667, 0.4044], ["C", 0.8333, 0.1667, 0.4044], ["Si", 1.0, 0.5, 0.3645], ["Si", 0.1667, 0.8333, 0.3645], ["Si", 0.0, 0.0, 0.3645], ["Si", 0.1667, 0.3333, 0.3645], ["Si", 0.3333, 0.6667, 0.3645], ["Si", 0.3333, 0.1667, 0.3645], ["Si", 0.5, 0.5, 0.3645], ["Si", 0.6667, 0.8333, 0.3645], ["Si", 0.5, 1.0, 0.3645], ["Si", 0.6667, 0.3333, 0.3645], ["Si", 0.8333, 0.6667, 0.3645], ["Si", 0.8333, 0.1667, 0.3645], ["C", 0.1667, 0.6667, 0.3513], ["C", 0.3333, 0.0, 0.3513], ["C", 0.1667, 0.1667, 0.3513], ["C", 0.3333, 0.5, 0.3513], ["C", 0.5, 0.8333, 0.3513], ["C", 0.5, 0.3333, 0.3513], ["C", 0.6667, 0.6667, 0.3513], ["C", 0.8333, 0.0, 0.3513], ["C", 0.6667, 0.1667, 0.3513], ["C", 0.8333, 0.5, 0.3513], ["C", 0.0, 0.8333, 0.3513], ["C", 0.0, 0.3333, 0.3513], ["H", 0.1667, 0.6667, 0.3288], ["H", 0.3333, 0.0, 0.3288], ["H", 0.1667, 0.1667, 0.3288], ["H", 0.3333, 0.5, 0.3288], ["H", 0.5, 0.8333, 0.3288], ["H", 0.5, 0.3333, 0.3288], ["H", 0.6667, 0.6667, 0.3288], ["H", 0.8333, 0.0, 0.3288], ["H", 0.6667, 0.1667, 0.3288], ["H", 0.8333, 0.5, 0.3288], ["H", 0.0, 0.8333, 0.3288], ["H", 0.0, 0.3333, 0.3288], ["Si", 0.0, 0.5013, 0.9972], ["Si", 0.1714, 0.8301, 0.9995], ["Si", 0.9991, 0.9991, 0.0003], ["Si", 0.1608, 0.334, 0.0016], ["Si", 0.3338, 0.6642, 0.0001], ["Si", 0.3317, 0.1676, 0.0007], ["Si", 0.4944, 0.4965, 0.0005], ["Si", 0.6695, 0.8353, 0.9984], ["Si", 0.5004, 0.0, 0.0075], ["Si", 0.6633, 0.3314, 0.9965], ["Si", 0.8272, 0.662, 0.9979], ["Si", 0.8334, 0.166, 0.0016], ["C", 0.1668, 0.664, 0.013], ["C", 0.3334, 0.0011, 0.0133], ["C", 0.1647, 0.1659, 0.0136], ["C", 0.331, 0.4985, 0.0143], ["C", 0.5019, 0.8335, 0.0129], ["C", 0.5001, 0.3321, 0.0129], ["C", 0.6629, 0.6661, 0.012], ["C", 0.8329, 0.9986, 0.0139], ["C", 0.6665, 0.1682, 0.0131], ["C", 0.8306, 0.4972, 0.0112], ["C", 0.0003, 0.8305, 0.0117], ["C", 0.9961, 0.3348, 0.0135], ["Si", 0.1655, 0.6651, 0.0526], ["Si", 0.3327, 0.0002, 0.0538], ["Si", 0.1662, 0.1667, 0.0532], ["Si", 0.3328, 0.4996, 0.0534], ["Si", 0.5007, 0.8327, 0.0536], ["Si", 0.5007, 0.3338, 0.0527], ["Si", 0.6664, 0.6667, 0.0524], ["Si", 0.8336, 0.9994, 0.0532], ["Si", 0.6672, 0.1681, 0.0536], ["Si", 0.8328, 0.4997, 0.0517], ["Si", 0.9995, 0.832, 0.0522], ["Si", 0.9996, 0.3344, 0.053], ["C", 0.1667, 0.5, 0.0661], ["C", 0.3333, 0.8333, 0.0661], ["C", 0.1667, 1.0, 0.0661], ["C", 0.3333, 0.3333, 0.0661], ["C", 0.5, 0.6667, 0.0661], ["C", 0.5, 0.1667, 0.0661], ["C", 0.6667, 0.5, 0.0661], ["C", 0.8333, 0.8333, 0.0661], ["C", 0.6667, 1.0, 0.0661], ["C", 0.8333, 0.3333, 0.0661], ["C", 0.0, 0.6667, 0.0661], ["C", 0.0, 0.1667, 0.0661], ["Si", 0.1667, 0.5, 0.1059], ["Si", 0.3333, 0.8333, 0.1059], ["Si", 0.1667, 1.0, 0.1059], ["Si", 0.3333, 0.3333, 0.1059], ["Si", 0.5, 0.6667, 0.1059], ["Si", 0.5, 0.1667, 0.1059], ["Si", 0.6667, 0.5, 0.1059], ["Si", 0.8333, 0.8333, 0.1059], ["Si", 0.6667, 1.0, 0.1059], ["Si", 0.8333, 0.3333, 0.1059], ["Si", 0.0, 0.6667, 0.1059], ["Si", 0.0, 0.1667, 0.1059], ["C", 0.1667, 0.6667, 0.1192], ["C", 0.3333, 0.0, 0.1192], ["C", 0.1667, 0.1667, 0.1192], ["C", 0.3333, 0.5, 0.1192], ["C", 0.5, 0.8333, 0.1192], ["C", 0.5, 0.3333, 0.1192], ["C", 0.6667, 0.6667, 0.1192], ["C", 0.8333, 0.0, 0.1192], ["C", 0.6667, 0.1667, 0.1192], ["C", 0.8333, 0.5, 0.1192], ["C", 0.0, 0.8333, 0.1192], ["C", 0.0, 0.3333, 0.1192], ["Si", 0.1667, 0.6667, 0.1589], ["Si", 0.3333, 0.0, 0.1589], ["Si", 0.1667, 0.1667, 0.1589], ["Si", 0.3333, 0.5, 0.1589], ["Si", 0.5, 0.8333, 0.1589], ["Si", 0.5, 0.3333, 0.1589], ["Si", 0.6667, 0.6667, 0.1589], ["Si", 0.8333, 0.0, 0.1589], ["Si", 0.6667, 0.1667, 0.1589], ["Si", 0.8333, 0.5, 0.1589], ["Si", 0.0, 0.8333, 0.1589], ["Si", 0.0, 0.3333, 0.1589], ["C", 1.0, 0.5, 0.172], ["C", 0.1667, 0.8333, 0.172], ["C", 0.0, 0.0, 0.172], ["C", 0.1667, 0.3333, 0.172], ["C", 0.3333, 0.6667, 0.172], ["C", 0.3333, 0.1667, 0.172], ["C", 0.5, 0.5, 0.172], ["C", 0.6667, 0.8333, 0.172], ["C", 0.5, 1.0, 0.172], ["C", 0.6667, 0.3333, 0.172], ["C", 0.8333, 0.6667, 0.172], ["C", 0.8333, 0.1667, 0.172], ["Si", 1.0, 0.5, 0.2118], ["Si", 0.1667, 0.8333, 0.2118], ["Si", 0.0, 0.0, 0.2118], ["Si", 0.1667, 0.3333, 0.2118], ["Si", 0.3333, 0.6667, 0.2118], ["Si", 0.3333, 0.1667, 0.2118], ["Si", 0.5, 0.5, 0.2118], ["Si", 0.6667, 0.8333, 0.2118], ["Si", 0.5, 1.0, 0.2118], ["Si", 0.6667, 0.3333, 0.2118], ["Si", 0.8333, 0.6667, 0.2118], ["Si", 0.8333, 0.1667, 0.2118], ["C", 0.1667, 0.6667, 0.2251], ["C", 0.3333, 0.0, 0.2251], ["C", 0.1667, 0.1667, 0.2251], ["C", 0.3333, 0.5, 0.2251], ["C", 0.5, 0.8333, 0.2251], ["C", 0.5, 0.3333, 0.2251], ["C", 0.6667, 0.6667, 0.2251], ["C", 0.8333, 0.0, 0.2251], ["C", 0.6667, 0.1667, 0.2251], ["C", 0.8333, 0.5, 0.2251], ["C", 0.0, 0.8333, 0.2251], ["C", 0.0, 0.3333, 0.2251], ["H", 0.1667, 0.6667, 0.2476], ["H", 0.3333, 0.0, 0.2476], ["H", 0.1667, 0.1667, 0.2476], ["H", 0.3333, 0.5, 0.2476], ["H", 0.5, 0.8333, 0.2476], ["H", 0.5, 0.3333, 0.2476], ["H", 0.6667, 0.6667, 0.2476], ["H", 0.8333, 0.0, 0.2476], ["H", 0.6667, 0.1667, 0.2476], ["H", 0.8333, 0.5, 0.2476], ["H", 0.0, 0.8333, 0.2476], ["H", 0.0, 0.3333, 0.2476], ["O", 0.4693, 0.7501, 0.6886], ["O", 0.2993, 0.4787, 0.7278], ["O", 0.0434, 0.4456, 0.7681], ["O", 0.0203, 0.5034, 0.6119], ["O", 0.87, 0.2503, 0.8524], ["O", 0.1682, 0.7519, 0.9015], ["Pr", 0.5375, 0.8527, 0.6442], ["Pr", 0.4312, 0.1688, 0.9176], ["O", 0.5538, 0.6388, 0.7613], ["O", 0.8896, 0.5132, 0.8143], ["O", 0.9465, 0.814, 0.6574], ["O", 0.8133, 0.659, 0.9639], ["Al", 0.8389, 0.0134, 0.9503], ["O", 0.0003, 0.0438, 0.8428], ["O", 0.1611, 0.3363, 0.9674], ["O", 0.1452, 0.6793, 0.6585], ["O", 0.4445, 0.6291, 0.8953], ["Pr", 0.6606, 0.2998, 0.8598], ["O", 0.6537, 0.4374, 0.7371], ["Pr", 0.9761, 0.2194, 0.6485], ["Pr", 0.2611, 0.2342, 0.7179], ["O", 0.1959, 0.4605, 0.6579], ["O", 0.3242, 0.1584, 0.6124], ["Al", 0.8665, 0.6526, 0.8742], ["Pr", 0.8111, 0.8438, 0.7644], ["Pr", 0.2441, 0.6117, 0.9259], ["O", 0.3563, 0.6705, 0.9669], ["Pr", 0.1927, 0.9026, 0.7572], ["O", 0.6849, 0.8285, 0.6098], ["O", 0.0076, 0.5029, 0.9629], ["Al", 0.0036, 0.5703, 0.7846], ["O", 0.4688, 0.4727, 0.9661], ["O", 0.6863, 0.1881, 0.7347], ["O", 0.8018, 0.3088, 0.6568], ["O", 0.1718, 0.9927, 0.806], ["O", 0.8992, 0.0841, 0.7884], ["O", 0.9448, 0.6552, 0.7597], ["O", 0.1628, 0.0102, 0.9034], ["O", 0.1775, 0.7081, 0.7961], ["Pr", 0.6015, 0.581, 0.9229], ["Pr", 0.9033, 0.2057, 0.7451], ["Al", 0.4813, 0.4697, 0.7795], ["O", 0.7933, 0.9496, 0.656], ["O", 0.6538, 0.3102, 0.9627], ["Pr", 0.9224, 0.9505, 0.6954], ["O", 0.8311, 0.7224, 0.9038], ["Al", 0.8313, 0.5794, 0.7298], ["O", 0.6044, 0.1352, 0.8185], ["O", 0.6634, 0.3295, 0.6122], ["O", 0.5152, 0.0204, 0.6112], ["O", 0.7339, 0.9475, 0.7302], ["Pr", 0.1648, 0.2232, 0.8077], ["Pr", 0.02, 0.8165, 0.937], ["O", 0.3224, 0.1732, 0.9662], ["Pr", 0.7664, 0.0354, 0.8303], ["Pr", 0.3832, 0.9202, 0.8223], ["O", 0.7172, 0.5886, 0.8507], ["Al", 0.8477, 0.8527, 0.6294], ["O", 0.0087, 0.2348, 0.7023], ["O", 0.2601, 0.7471, 0.7316], ["O", 0.3533, 0.4813, 0.8018], ["O", 0.8273, 0.1556, 0.9674], ["O", 0.8635, 0.7773, 0.8091], ["Pr", 0.8896, 0.5686, 0.6463], ["O", 0.9948, 0.9997, 0.6114], ["Al", 0.1892, 0.8957, 0.8804], ["O", 0.3872, 0.0979, 0.7219], ["Pr", 0.0521, 0.4736, 0.856], ["O", 0.1572, 0.3263, 0.6106], ["Pr", 0.5438, 0.6039, 0.711], ["O", 0.83, 0.6881, 0.6107], ["O", 0.877, 0.4957, 0.8802], ["O", 0.6151, 0.4648, 0.7996], ["Pr", 0.3532, 0.3565, 0.6417], ["O", 0.5525, 0.3862, 0.8935], ["Al", 0.7756, 0.5886, 0.8161], ["O", 0.5226, 0.8053, 0.8311], ["O", 0.1979, 0.8389, 0.9661], ["O", 0.3555, 0.0122, 0.8649], ["O", 0.4285, 0.9677, 0.7713], ["O", 0.0571, 0.0179, 0.7404], ["Pr", 0.2112, 0.9586, 0.6463], ["O", 0.8803, 0.0851, 0.917], ["Pr", 0.4655, 0.5751, 0.8507], ["Pr", 0.5014, 0.9434, 0.7196], ["O", 0.5504, 0.0726, 0.6636], ["O", 0.6857, 0.8538, 0.964], ["O", 0.9859, 0.999, 0.9655], ["O", 0.3348, 0.6717, 0.6117], ["O", 0.892, 0.5188, 0.7012], ["Pr", 0.8463, 0.3106, 0.9279], ["O", 0.5061, 0.5098, 0.6106], ["O", 0.4765, 0.3885, 0.6859], ["O", 0.0706, 0.4049, 0.9016], ["O", 0.1547, 0.8195, 0.6093], ["O", 0.8041, 0.7244, 0.7197], ["Pr", 0.311, 0.6259, 0.7694], ["O", 0.0336, 0.7963, 0.8567], ["O", 0.2081, 0.3635, 0.8497], ["O", 0.1651, 0.1282, 0.6708], ["O", 0.8042, 0.1616, 0.6113], ["Al", 0.3017, 0.3201, 0.9539], ["Pr", 0.5647, 0.2299, 0.7715], ["Pr", 0.1448, 0.5451, 0.7009], ["O", 0.3677, 0.2848, 0.769], ["Al", 0.6625, 0.1838, 0.6314], ["O", 0.3023, 0.3107, 0.9184], ["Pr", 0.6352, 0.2899, 0.6955], ["Al", 0.1814, 0.578, 0.6331], ["O", 0.6407, 0.186, 0.9009], ["Pr", 0.0901, 0.1883, 0.8898], ["Al", 0.0195, 0.9011, 0.8285]]}, "structure_after_r2scan": {"lattice_angstrom": [[9.228, 5.328, 0.0], [-9.228, 5.328, 0.0], [0.0, 0.0, 47.546]], "sites_fractional": [["Si", 0.0052, 0.5004, 0.5768], ["Si", 0.1624, 0.8299, 0.5756], ["Si", 0.002, 0.0027, 0.5764], ["Si", 0.1649, 0.3309, 0.5766], ["Si", 0.3367, 0.6691, 0.5763], ["Si", 0.3327, 0.1655, 0.5777], ["Si", 0.5016, 0.5026, 0.5769], ["Si", 0.6708, 0.8325, 0.5757], ["Si", 0.5015, 0.0037, 0.5768], ["Si", 0.6652, 0.3347, 0.5775], ["Si", 0.8327, 0.6708, 0.5764], ["Si", 0.8274, 0.1652, 0.5765], ["C", 0.1687, 0.666, 0.5629], ["C", 0.3326, 0.999, 0.564], ["C", 0.1683, 0.1671, 0.5634], ["C", 0.3326, 0.5003, 0.5638], ["C", 0.5031, 0.8359, 0.5641], ["C", 0.4993, 0.3335, 0.5641], ["C", 0.6666, 0.6661, 0.5623], ["C", 0.8345, 0.0024, 0.5633], ["C", 0.6653, 0.1691, 0.5629], ["C", 0.8358, 0.5022, 0.5652], ["C", 0.9989, 0.8349, 0.5626], ["C", 0.9977, 0.3313, 0.5638], ["Si", 0.167, 0.6662, 0.5234], ["Si", 0.3333, 0.0001, 0.5239], ["Si", 0.1671, 0.1666, 0.5237], ["Si", 0.333, 0.4998, 0.5238], ["Si", 0.5006, 0.8338, 0.5238], ["Si", 0.4996, 0.333, 0.524], ["Si", 0.6666, 0.6663, 0.5232], ["Si", 0.8336, 0.0006, 0.5236], ["Si", 0.6661, 0.1671, 0.5235], ["Si", 0.8338, 0.5003, 0.5242], ["Si", 0.9995, 0.8337, 0.5233], ["Si", 0.9994, 0.3328, 0.5237], ["C", 0.1667, 0.5, 0.5103], ["C", 0.3333, 0.8333, 0.5103], ["C", 0.1667, 1.0, 0.5103], ["C", 0.3333, 0.3333, 0.5103], ["C", 0.5, 0.6667, 0.5103], ["C", 0.5, 0.1667, 0.5103], ["C", 0.6667, 0.5, 0.5103], ["C", 0.8333, 0.8333, 0.5103], ["C", 0.6667, 1.0, 0.5103], ["C", 0.8333, 0.3333, 0.5103], ["C", 0.0, 0.6667, 0.5103], ["C", 0.0, 0.1667, 0.5103], ["Si", 0.1667, 0.5, 0.4705], ["Si", 0.3333, 0.8333, 0.4705], ["Si", 0.1667, 1.0, 0.4705], ["Si", 0.3333, 0.3333, 0.4705], ["Si", 0.5, 0.6667, 0.4705], ["Si", 0.5, 0.1667, 0.4705], ["Si", 0.6667, 0.5, 0.4705], ["Si", 0.8333, 0.8333, 0.4705], ["Si", 0.6667, 1.0, 0.4705], ["Si", 0.8333, 0.3333, 0.4705], ["Si", 0.0, 0.6667, 0.4705], ["Si", 0.0, 0.1667, 0.4705], ["C", 0.1667, 0.6667, 0.4572], ["C", 0.3333, 0.0, 0.4572], ["C", 0.1667, 0.1667, 0.4572], ["C", 0.3333, 0.5, 0.4572], ["C", 0.5, 0.8333, 0.4572], ["C", 0.5, 0.3333, 0.4572], ["C", 0.6667, 0.6667, 0.4572], ["C", 0.8333, 0.0, 0.4572], ["C", 0.6667, 0.1667, 0.4572], ["C", 0.8333, 0.5, 0.4572], ["C", 0.0, 0.8333, 0.4572], ["C", 0.0, 0.3333, 0.4572], ["Si", 0.1667, 0.6667, 0.4175], ["Si", 0.3333, 0.0, 0.4175], ["Si", 0.1667, 0.1667, 0.4175], ["Si", 0.3333, 0.5, 0.4175], ["Si", 0.5, 0.8333, 0.4175], ["Si", 0.5, 0.3333, 0.4175], ["Si", 0.6667, 0.6667, 0.4175], ["Si", 0.8333, 0.0, 0.4175], ["Si", 0.6667, 0.1667, 0.4175], ["Si", 0.8333, 0.5, 0.4175], ["Si", 0.0, 0.8333, 0.4175], ["Si", 0.0, 0.3333, 0.4175], ["C", 1.0, 0.5, 0.4044], ["C", 0.1667, 0.8333, 0.4044], ["C", 0.0, 0.0, 0.4044], ["C", 0.1667, 0.3333, 0.4044], ["C", 0.3333, 0.6667, 0.4044], ["C", 0.3333, 0.1667, 0.4044], ["C", 0.5, 0.5, 0.4044], ["C", 0.6667, 0.8333, 0.4044], ["C", 0.5, 1.0, 0.4044], ["C", 0.6667, 0.3333, 0.4044], ["C", 0.8333, 0.6667, 0.4044], ["C", 0.8333, 0.1667, 0.4044], ["Si", 1.0, 0.5, 0.3645], ["Si", 0.1667, 0.8333, 0.3645], ["Si", 0.0, 0.0, 0.3645], ["Si", 0.1667, 0.3333, 0.3645], ["Si", 0.3333, 0.6667, 0.3645], ["Si", 0.3333, 0.1667, 0.3645], ["Si", 0.5, 0.5, 0.3645], ["Si", 0.6667, 0.8333, 0.3645], ["Si", 0.5, 1.0, 0.3645], ["Si", 0.6667, 0.3333, 0.3645], ["Si", 0.8333, 0.6667, 0.3645], ["Si", 0.8333, 0.1667, 0.3645], ["C", 0.1667, 0.6667, 0.3513], ["C", 0.3333, 0.0, 0.3513], ["C", 0.1667, 0.1667, 0.3513], ["C", 0.3333, 0.5, 0.3513], ["C", 0.5, 0.8333, 0.3513], ["C", 0.5, 0.3333, 0.3513], ["C", 0.6667, 0.6667, 0.3513], ["C", 0.8333, 0.0, 0.3513], ["C", 0.6667, 0.1667, 0.3513], ["C", 0.8333, 0.5, 0.3513], ["C", 0.0, 0.8333, 0.3513], ["C", 0.0, 0.3333, 0.3513], ["H", 0.1667, 0.6667, 0.3288], ["H", 0.3333, 0.0, 0.3288], ["H", 0.1667, 0.1667, 0.3288], ["H", 0.3333, 0.5, 0.3288], ["H", 0.5, 0.8333, 0.3288], ["H", 0.5, 0.3333, 0.3288], ["H", 0.6667, 0.6667, 0.3288], ["H", 0.8333, 0.0, 0.3288], ["H", 0.6667, 0.1667, 0.3288], ["H", 0.8333, 0.5, 0.3288], ["H", 0.0, 0.8333, 0.3288], ["H", 0.0, 0.3333, 0.3288], ["Si", 0.0011, 0.5008, 0.9969], ["Si", 0.171, 0.8281, 0.9989], ["Si", 0.0008, 0.9999, 0.0001], ["Si", 0.1629, 0.3339, 0.0012], ["Si", 0.3373, 0.6642, 0.9993], ["Si", 0.3331, 0.1671, 0.9994], ["Si", 0.495, 0.4939, 0.0003], ["Si", 0.6698, 0.8349, 0.9988], ["Si", 0.5013, 0.0006, 0.0071], ["Si", 0.6667, 0.3323, 0.9968], ["Si", 0.8291, 0.6632, 0.9979], ["Si", 0.8338, 0.1668, 0.0017], ["C", 0.169, 0.6634, 0.0125], ["C", 0.3333, 0.0001, 0.0127], ["C", 0.1663, 0.1657, 0.0133], ["C", 0.3326, 0.4982, 0.0141], ["C", 0.503, 0.834, 0.0128], ["C", 0.501, 0.3308, 0.0127], ["C", 0.6631, 0.6651, 0.0119], ["C", 0.834, 0.999, 0.0136], ["C", 0.6673, 0.168, 0.0134], ["C", 0.8332, 0.4991, 0.0114], ["C", 0.0013, 0.8314, 0.0116], ["C", 0.9978, 0.3346, 0.0133], ["Si", 0.1659, 0.6648, 0.0522], ["Si", 0.3327, 0.0003, 0.0535], ["Si", 0.1667, 0.1667, 0.0528], ["Si", 0.3327, 0.4994, 0.0531], ["Si", 0.5007, 0.8329, 0.0535], ["Si", 0.5006, 0.3333, 0.0524], ["Si", 0.6661, 0.6663, 0.0523], ["Si", 0.8337, 0.9993, 0.0531], ["Si", 0.6671, 0.1678, 0.0536], ["Si", 0.8333, 0.5, 0.0516], ["Si", 1.0, 0.8321, 0.052], ["Si", 0.9999, 0.3343, 0.0528], ["C", 0.1667, 0.5, 0.0661], ["C", 0.3333, 0.8333, 0.0661], ["C", 0.1667, 1.0, 0.0661], ["C", 0.3333, 0.3333, 0.0661], ["C", 0.5, 0.6667, 0.0661], ["C", 0.5, 0.1667, 0.0661], ["C", 0.6667, 0.5, 0.0661], ["C", 0.8333, 0.8333, 0.0661], ["C", 0.6667, 1.0, 0.0661], ["C", 0.8333, 0.3333, 0.0661], ["C", 0.0, 0.6667, 0.0661], ["C", 0.0, 0.1667, 0.0661], ["Si", 0.1667, 0.5, 0.1059], ["Si", 0.3333, 0.8333, 0.1059], ["Si", 0.1667, 1.0, 0.1059], ["Si", 0.3333, 0.3333, 0.1059], ["Si", 0.5, 0.6667, 0.1059], ["Si", 0.5, 0.1667, 0.1059], ["Si", 0.6667, 0.5, 0.1059], ["Si", 0.8333, 0.8333, 0.1059], ["Si", 0.6667, 1.0, 0.1059], ["Si", 0.8333, 0.3333, 0.1059], ["Si", 0.0, 0.6667, 0.1059], ["Si", 0.0, 0.1667, 0.1059], ["C", 0.1667, 0.6667, 0.1192], ["C", 0.3333, 0.0, 0.1192], ["C", 0.1667, 0.1667, 0.1192], ["C", 0.3333, 0.5, 0.1192], ["C", 0.5, 0.8333, 0.1192], ["C", 0.5, 0.3333, 0.1192], ["C", 0.6667, 0.6667, 0.1192], ["C", 0.8333, 0.0, 0.1192], ["C", 0.6667, 0.1667, 0.1192], ["C", 0.8333, 0.5, 0.1192], ["C", 0.0, 0.8333, 0.1192], ["C", 0.0, 0.3333, 0.1192], ["Si", 0.1667, 0.6667, 0.1589], ["Si", 0.3333, 0.0, 0.1589], ["Si", 0.1667, 0.1667, 0.1589], ["Si", 0.3333, 0.5, 0.1589], ["Si", 0.5, 0.8333, 0.1589], ["Si", 0.5, 0.3333, 0.1589], ["Si", 0.6667, 0.6667, 0.1589], ["Si", 0.8333, 0.0, 0.1589], ["Si", 0.6667, 0.1667, 0.1589], ["Si", 0.8333, 0.5, 0.1589], ["Si", 0.0, 0.8333, 0.1589], ["Si", 0.0, 0.3333, 0.1589], ["C", 1.0, 0.5, 0.172], ["C", 0.1667, 0.8333, 0.172], ["C", 0.0, 0.0, 0.172], ["C", 0.1667, 0.3333, 0.172], ["C", 0.3333, 0.6667, 0.172], ["C", 0.3333, 0.1667, 0.172], ["C", 0.5, 0.5, 0.172], ["C", 0.6667, 0.8333, 0.172], ["C", 0.5, 1.0, 0.172], ["C", 0.6667, 0.3333, 0.172], ["C", 0.8333, 0.6667, 0.172], ["C", 0.8333, 0.1667, 0.172], ["Si", 1.0, 0.5, 0.2118], ["Si", 0.1667, 0.8333, 0.2118], ["Si", 0.0, 0.0, 0.2118], ["Si", 0.1667, 0.3333, 0.2118], ["Si", 0.3333, 0.6667, 0.2118], ["Si", 0.3333, 0.1667, 0.2118], ["Si", 0.5, 0.5, 0.2118], ["Si", 0.6667, 0.8333, 0.2118], ["Si", 0.5, 1.0, 0.2118], ["Si", 0.6667, 0.3333, 0.2118], ["Si", 0.8333, 0.6667, 0.2118], ["Si", 0.8333, 0.1667, 0.2118], ["C", 0.1667, 0.6667, 0.2251], ["C", 0.3333, 0.0, 0.2251], ["C", 0.1667, 0.1667, 0.2251], ["C", 0.3333, 0.5, 0.2251], ["C", 0.5, 0.8333, 0.2251], ["C", 0.5, 0.3333, 0.2251], ["C", 0.6667, 0.6667, 0.2251], ["C", 0.8333, 0.0, 0.2251], ["C", 0.6667, 0.1667, 0.2251], ["C", 0.8333, 0.5, 0.2251], ["C", 0.0, 0.8333, 0.2251], ["C", 0.0, 0.3333, 0.2251], ["H", 0.1667, 0.6667, 0.2476], ["H", 0.3333, 0.0, 0.2476], ["H", 0.1667, 0.1667, 0.2476], ["H", 0.3333, 0.5, 0.2476], ["H", 0.5, 0.8333, 0.2476], ["H", 0.5, 0.3333, 0.2476], ["H", 0.6667, 0.6667, 0.2476], ["H", 0.8333, 0.0, 0.2476], ["H", 0.6667, 0.1667, 0.2476], ["H", 0.8333, 0.5, 0.2476], ["H", 0.0, 0.8333, 0.2476], ["H", 0.0, 0.3333, 0.2476], ["O", 0.4837, 0.7513, 0.6886], ["O", 0.3038, 0.4776, 0.728], ["O", 0.0562, 0.4491, 0.7687], ["O", 0.0275, 0.5044, 0.6121], ["O", 0.8716, 0.2513, 0.8532], ["O", 0.1549, 0.7534, 0.9029], ["Pr", 0.5454, 0.8579, 0.6443], ["Pr", 0.4128, 0.1748, 0.9097], ["O", 0.5625, 0.6418, 0.7622], ["O", 0.9044, 0.5216, 0.8148], ["O", 0.9525, 0.8172, 0.6572], ["O", 0.8164, 0.6668, 0.964], ["Al", 0.8416, 0.0196, 0.9506], ["O", 0.0005, 0.0453, 0.8423], ["O", 0.1655, 0.337, 0.967], ["O", 0.1615, 0.6884, 0.6582], ["O", 0.4342, 0.6322, 0.9], ["Pr", 0.6692, 0.3115, 0.8568], ["O", 0.6669, 0.4455, 0.7353], ["Pr", 0.9777, 0.2236, 0.648], ["Pr", 0.2705, 0.2347, 0.7176], ["O", 0.2015, 0.4621, 0.6576], ["O", 0.3263, 0.1594, 0.6126], ["Al", 0.8583, 0.6531, 0.8748], ["Pr", 0.8276, 0.8502, 0.7628], ["Pr", 0.2233, 0.6095, 0.9282], ["O", 0.3702, 0.6719, 0.9662], ["Pr", 0.2046, 0.903, 0.7573], ["O", 0.6875, 0.8295, 0.6101], ["O", 0.0089, 0.5019, 0.9626], ["Al", 0.017, 0.5763, 0.7848], ["O", 0.4722, 0.4699, 0.9656], ["O", 0.6986, 0.1959, 0.734], ["O", 0.807, 0.3131, 0.6565], ["O", 0.1749, 0.9962, 0.8055], ["O", 0.9197, 0.0945, 0.7864], ["O", 0.9596, 0.6597, 0.7588], ["O", 0.1478, 0.0089, 0.9016], ["O", 0.192, 0.7158, 0.7957], ["Pr", 0.6054, 0.6393, 0.93], ["Pr", 0.9126, 0.2125, 0.7439], ["Al", 0.4911, 0.4737, 0.7813], ["O", 0.8021, 0.9576, 0.6555], ["O", 0.6662, 0.3143, 0.9632], ["Pr", 0.9318, 0.9559, 0.6947], ["O", 0.8161, 0.719, 0.9045], ["Al", 0.8456, 0.586, 0.7287], ["O", 0.612, 0.15, 0.8164], ["O", 0.6657, 0.3302, 0.6122], ["O", 0.5153, 0.0195, 0.6116], ["O", 0.7464, 0.9565, 0.7304], ["Pr", 0.1673, 0.2233, 0.8071], ["Pr", 0.0193, 0.8247, 0.9365], ["O", 0.3236, 0.1725, 0.9648], ["Pr", 0.7705, 0.0425, 0.8275], ["Pr", 0.3958, 0.9287, 0.8217], ["O", 0.7215, 0.59, 0.8491], ["Al", 0.8528, 0.8555, 0.6293], ["O", 0.0167, 0.2344, 0.7012], ["O", 0.2754, 0.7514, 0.7315], ["O", 0.3648, 0.4818, 0.8041], ["O", 0.8255, 0.1564, 0.9675], ["O", 0.871, 0.78, 0.8074], ["Pr", 0.9061, 0.5779, 0.6455], ["O", 0.9981, 0.0007, 0.6111], ["Al", 0.1785, 0.8917, 0.8799], ["O", 0.4015, 0.1055, 0.7225], ["Pr", 0.0495, 0.4767, 0.8569], ["O", 0.1574, 0.3237, 0.6109], ["Pr", 0.5509, 0.6018, 0.7122], ["O", 0.8304, 0.6872, 0.611], ["O", 0.8722, 0.499, 0.8814], ["O", 0.6301, 0.4614, 0.7979], ["Pr", 0.3515, 0.3541, 0.6417], ["O", 0.5114, 0.3773, 0.8806], ["Al", 0.7851, 0.593, 0.8151], ["O", 0.5428, 0.8365, 0.8296], ["O", 0.1906, 0.8298, 0.9653], ["O", 0.347, 0.0071, 0.8655], ["O", 0.441, 0.9726, 0.7709], ["O", 0.0695, 0.0146, 0.7389], ["Pr", 0.2171, 0.9606, 0.6453], ["O", 0.8671, 0.0809, 0.9168], ["Pr", 0.4536, 0.5323, 0.8579], ["Pr", 0.5157, 0.9479, 0.7202], ["O", 0.5574, 0.0744, 0.6641], ["O", 0.6874, 0.8527, 0.9635], ["O", 0.9866, 0.0009, 0.9651], ["O", 0.3429, 0.6782, 0.6117], ["O", 0.9081, 0.5248, 0.7003], ["Pr", 0.8338, 0.3074, 0.9278], ["O", 0.5047, 0.5088, 0.6108], ["O", 0.4831, 0.3916, 0.6853], ["O", 0.0638, 0.4046, 0.9028], ["O", 0.1452, 0.8118, 0.6092], ["O", 0.8149, 0.7295, 0.7189], ["Pr", 0.3189, 0.6227, 0.7698], ["O", 0.0257, 0.7948, 0.8566], ["O", 0.201, 0.3619, 0.8506], ["O", 0.1721, 0.1264, 0.6711], ["O", 0.8053, 0.1617, 0.6113], ["Al", 0.3035, 0.3196, 0.9524], ["Pr", 0.5676, 0.2334, 0.7696], ["Pr", 0.1602, 0.5532, 0.7003], ["O", 0.3748, 0.292, 0.7685], ["Al", 0.6665, 0.1865, 0.6312], ["O", 0.2917, 0.3097, 0.917], ["Pr", 0.6455, 0.2958, 0.6949], ["Al", 0.1906, 0.5816, 0.6329], ["O", 0.6347, 0.205, 0.8995], ["Pr", 0.0749, 0.188, 0.8887], ["Al", 0.021, 0.9034, 0.8279]]}, "definitions": "The barrier for holes is the channel's valence edge less the insulator's, and that for electrons is the insulator's conduction edge less the channel's. By our own rule, the glass's valence edge passes over one filled level for every 20 anions, which in oxides usually puts it 0.2 to 0.7 eV under the highest, and with nitrogen can put it further. Its conduction edge passes over up to as many empty levels that are spread over fewer than ten atoms.", "run_times": ["r²SCAN and HSE06 on the channel's crystal in our DFT code (8 atoms): 8 s on 16 vCPUs (Intel Xeon).", "melt, quench and vibrations of the glass with PET-MAD, 6 runs (100 atoms): 1,704 to 2,248 s each on 4 vCPUs (AMD EPYC).", "r²SCAN relaxation of the glass in our DFT code, 6 runs (100 atoms): 174 to 504 s each on 16 vCPUs (AMD EPYC).", "levels of the glass in our DFT code, once with HSE06 and twice with dielectric-dependent PBE0, 6 runs (100 atoms): 369 to 970 s each on 16 vCPUs (AMD EPYC, Intel Xeon).", "melt and quench of the insulator on the channel with PET-MAD, 10 runs (280 atoms): 522 to 3,411 s each on 16 vCPUs (AMD EPYC, Intel Xeon).", "r²SCAN relaxation of the stack in our DFT code, 10 runs (376 atoms): 216 to 668 s each on 16 vCPUs (AMD EPYC, Intel Xeon)."]}